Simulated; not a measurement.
{"formula": "C14H18N4O4S2", "space_group": "P-1", "property": "refractive index and optical absorption", "method": {"name": "r²SCAN+rVV10 by independent particles, moved to HSE06's gap, without excitons, local fields, phonons or spin–orbit coupling", "program": "dft", "known_error": "In our tests on three crystals of molecules or rare-gas atoms the refractive index was 6 to 9% too high, partly because their relaxed cells are denser than the measured ones."}, "notes": ["Local fields, which are strong in a molecule or a molecular ion, would lower the index most along its bonds, and can halve the birefringence, though they hardly changed a carbonate's.", "The onsets rest on HSE06's gap, which is too narrow in such crystals, and leave out excitons, which lower a real edge and so take back much of that error, or reverse it. In our two tests, that gap lay 0.3 and 0.4 eV above the measured edge of absorption.", "Coordinates of k are in the reciprocal axes of the conventional cell.", "The remaining notes are on the crystal's structure and ground state.", "In a crystal of molecules, the gap in r²SCAN+rVV10 was typically 35 to 45% narrower than by G₀W₀ in our tests."], "values": {"refractive_index_at_long_wavelengths": 1.78, "electronic_permittivity": 3.22, "refractive_index_at_589_nm": 1.87, "refractive_index_at_589_nm_by_polarisation": {"at 29° from c": 1.56, "at 13° from b": 1.84, "at 41° from a": 2.2}, "birefringence_at_long_wavelengths": 0.46, "birefringence_at_589_nm": 0.638, "abbe_number": 9.2, "onset_of_direct_absorption_at_1_per_μm_eV": 3.28, "onset_above_band_gap_eV": 0.07, "onset_of_direct_absorption_at_10_per_μm_eV": 3.28, "direct_absorption_at_589_nm_per_μm": 0, "efficiency_of_an_ideal_solar_cell_0.5_μm_thick_by_direct_absorption_percent": 2.1}, "structure": {"cell": {"a": 6.162, "b": 7.798, "c": 9.449, "alpha": 80.3, "beta": 80.6, "gamma": 71.28}, "sites": [["C", "2i", 0.0211, 0.1655, 0.0214], ["C", "2i", 0.0584, 0.7681, 0.3381], ["C", "2i", 0.1873, 0.874, 0.9318], ["C", "2i", 0.2064, 0.0411, 0.9542], ["C", "2i", 0.3656, 0.5638, 0.8539], ["C", "2i", 0.3815, 0.7413, 0.8605], ["C", "2i", 0.4095, 0.8183, 0.4437], ["H", "2i", 0.0122, 0.0836, 0.6704], ["H", "2i", 0.0391, 0.2945, 0.0374], ["H", "2i", 0.0767, 0.2973, 0.6494], ["H", "2i", 0.1812, 0.7245, 0.2445], ["H", "2i", 0.1377, 0.3066, 0.2982], ["H", "2i", 0.3111, 0.9623, 0.4259], ["H", "2i", 0.3655, 0.0743, 0.918], ["H", "2i", 0.5145, 0.7722, 0.3447], ["H", "2i", 0.5161, 0.7892, 0.5312], ["O", "2i", 0.0437, 0.7842, 0.6177], ["O", "2i", 0.2657, 0.3599, 0.252], ["N", "2i", 0.3591, 0.4191, 0.8462], ["N", "2i", 0.4316, 0.2186, 0.1958], ["S", "2i", 0.208, 0.6909, 0.495]], "relaxed_in": "r²SCAN+rVV10", "starting_structure": "a measured one from the Crystallography Open Database"}, "ground_state": {"method": "r²SCAN+rVV10", "program": "dft", "energy_above_hull_meV_per_atom": 343, "magnetic_order": "none"}, "notes_on_the_results": {"notes": ["Every transition is moved up by 0.79 eV, which makes the least direct gap 3.28 eV, as in HSE06. The band gap in HSE06 is 3.21 eV, and without phonons nothing is absorbed between the two.", "The transition across r²SCAN+rVV10's least direct gap, at the zone-boundary point k = (0.5, 0.5, 0.5), is weak: its Kane energy 2|p|²/m is 0.99 eV, as a mean over polarisations. The first transition at that point whose mean Kane energy is 1 eV or more lies 1.86 eV higher. But absorption is strong just above that gap, so the transition across the least direct gap doesn't describe the edge.", "Some polarisation reaches 1 per μm at 3.28 eV, and each has done so by 4.31 eV. But they don't all reach it at once until 5.06 eV.", "Up to 10 eV, the mean ε₂, smoothed by 0.1 eV, has 8 peaks, of which the lowest in energy and the most prominent are 6.6 at 3.4 eV, 2.7 at 5.1 eV, 1.7 at 6.1 eV and 3.0 at 9.1 eV.", "The mean indices, the absorption, its onsets and the efficiency are from n and k averaged over the three principal polarisations, whose permittivities are the eigenvalues of the complex tensor. The electronic permittivity is the mean of those eigenvalues in the static limit, and so needn't be the mean index squared.", "At photon energies where a polarisation has a negative ε₁ and an ε₂ under 0.05, it reflects light and hardly absorbs it, so its k counts as zero in the absorption, the onsets and the efficiency."]}, "run_times": {"this_property": ["HSE06 single point with band energies (42 atoms, 24 k-points, bands at 4 k-points): 26 s on 16 vCPUs (AMD EPYC).", "r²SCAN+rVV10 single point with independent-particle optics (42 atoms, 48 k-points, 12-point k-mesh for the optics, 167 bands, k·p interpolation between the k-points): 27 s on 16 vCPUs (AMD EPYC).", "r²SCAN+rVV10 single point with independent-particle optics (42 atoms, 48 k-points, 1 k-point for the optics, 55 empty bands): 23 s on 16 vCPUs (AMD EPYC).", "Together these used 20 vCPU-minutes."]}}